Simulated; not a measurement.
{"formula": "RbPbCuCl5", "space_group": "C2/c", "property": "orbital make-up of the electronic states", "method": {"name": "r²SCAN+U+rVV10 (U = 3 eV on Cu), with Löwdin's projections of the states", "program": "our DFT code", "known_error": "In our tests on eleven compounds of Cr to Ni, VASP's U, which acts on other orbitals than our DFT code's, gave the d states 1 to 9 points more of the valence edge, in one made the lowest empty state another band's, and moved the d states' centre up by up to 0.4 eV and the anion's p down by up to 0.6 in the five where those were compared, while another choice of orbitals often changes a share by 10 to 60% of itself."}, "notes": ["Our DFT code projects the states on free atoms' orbitals, made orthogonal by Löwdin's method, and our own script averages over energy, so counts and shares are approximate.", "A shell's centre is the mean energy of the middle 80% of its filled states, over all its element's atoms, and its marks are the means around their 10% and 90% points. Its count includes its share of the bonds, so a formally empty shell has one too.", "Energies are from the valence-band top, and states are counted down to −12 eV, or −17 for Rb 4p, Pb 6s, Pb 6p and Cl 3p. A shell may have gaps between its marks, so its centre is a mean and needn't be a level. Weight in a distant band can pull a mark far out, and the centre too.", "The U lowers the filled states of the shell that it acts on and raises the empty ones, so these figures depend on its size.", "The shares of the highest filled and the lowest empty state are means over any states that are degenerate with them. Those within 0.3 eV can differ, since a flatter band nearby can outweigh that state.", "The rest of the states lies in shells that aren't named, such as most elements' outer s, or in no orbital, as between the atoms. Most metals' empty p shells aren't projected on, so their neighbours' counts and shares take in part of that weight.", "These states are calculated without spin–orbit coupling, which would split Pb 6p and Rb 4p.", "The remaining notes are on the crystal's structure and ground state.", "In our tests on five chlorides and bromides, the gap in r²SCAN with a U was up to 1.5 eV too narrow.", "r²SCAN+U+rVV10 can choose the wrong magnetic order, or give one to a crystal that really has none.", "Where Cu is beyond divalent, the gap and the moments can be false: r²SCAN with a U gave both to LaCuO₃, whose films are paramagnetic metals (Wang et al., arXiv:2504.07369, 2025)."], "caution": "The crystal's structure or ground state is in some doubt; see the notes after the results.", "structure": {"cell": {"a": 8.243, "b": 12.846, "c": 9.851, "beta": 111.81}, "sites": [["Rb", "4e", 0, 0.3453, 0.25], ["Pb", "4a", 0, 0, 0], ["Cu", "4e", 0, 0.6778, 0.25], ["Cl", "4e", 0, 0.0989, 0.25], ["Cl", "8f", 0.0832, 0.2119, 0.6096], ["Cl", "8f", 0.1408, 0.4354, 0.9311]], "relaxed_in": "r²SCAN+U+rVV10 (U = 3 eV on Cu)", "starting_structure": "a calculated one from the Alexandria database"}, "values": {"filled_shells": {"Rb 4p": {"electrons_per_atom": 6.0, "centre_eV": -9.2, "lower_mark_eV": -9.2, "upper_mark_eV": -9.2}, "Pb 6s": {"electrons_per_atom": 1.9, "centre_eV": -6.03, "lower_mark_eV": -8.1, "upper_mark_eV": -0.4}, "Pb 6p": {"electrons_per_atom": 1.3, "centre_eV": null, "lower_mark_eV": null, "upper_mark_eV": -1.7}, "Cu 3d": {"electrons_per_atom": 9.3, "centre_eV": -3.71, "lower_mark_eV": -5.0, "upper_mark_eV": -1.6}, "Cl 3p": {"electrons_per_atom": 5.6, "centre_eV": -1.99, "lower_mark_eV": -4.0, "upper_mark_eV": -0.9}}, "shares_within_0.3_eV_of_the_valence_band_top_percent": {"Cl 3p": 74, "Pb 6s": 19, "Cu 3d": 5, "Pb 6p": 1, "the rest": 2}, "shares_within_0.3_eV_of_the_conduction_band_bottom_percent": {"Cu 3d": 54, "Cl 3p": 40, "Pb 6s": 2, "Pb 6p": 2, "the rest": 3}, "shares_of_the_highest_filled_state_percent": {"Cl 3p": 74, "Pb 6s": 20, "Cu 3d": 4, "the rest": 1}, "shares_of_the_lowest_empty_state_percent": {"Cu 3d": 56, "Cl 3p": 37, "Pb 6p": 2, "Pb 6s": 1, "the rest": 3}}, "ground_state": {"method": "r²SCAN+U+rVV10", "program": "our DFT code", "energy_above_hull_meV_per_atom": 92, "magnetic_order": "antiferromagnetic"}, "notes_on_the_results": {"notes": ["Part of Pb 6p lies far down, among the s bands, which pull its lower mark down to −14.4 eV, and can pull its centre too, which comes out at −4.71 eV, so neither is given as a value.", "The highest energy at which Rb 4p holds most of the states is −9.16 eV, and the next band begins 1.80 eV above that.", "The remaining notes are on the crystal's structure and ground state.", "The electrons with a U may settle in several states, and this is the lowest that a search found in this cell."]}, "run_times": {"this_property": ["Our DFT code, r²SCAN+U+rVV10 single point with density of states (16 atoms, 100 k-points, 486-point k-mesh for the density of states, spin-polarised): 7.0 min on 16 vCPUs (Intel Xeon)."]}}